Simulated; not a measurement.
{"formula": "Rb6AgCl5", "space_group": "C2/m", "property": "orbital make-up of the electronic states", "method": {"name": "r²SCAN+rVV10, with Löwdin's projections of the states", "program": "our DFT code", "known_error": "In our tests on 61 crystals, our DFT code and VASP agreed within 0.05 eV on a centre and 1 point on a share nine times in ten, but another choice of orbitals often changes a share by 10 to 60% of itself, and typically moves a centre by 0.1 eV, or by 0.3 for an early metal's d and 0.7 for a metal's p."}, "notes": ["Our DFT code projects the states on free atoms' orbitals, made orthogonal by Löwdin's method, and our own script averages over energy, so counts and shares are approximate.", "A shell's centre is the mean energy of the middle 80% of its filled states, over all its element's atoms, and its marks are the means around their 10% and 90% points. Its count includes its share of the bonds, so a formally empty shell has one too.", "Energies are from the valence-band top, and states are counted down to −12 eV, or −17 for Rb 4p and Cl 3p. A shell may have gaps between its marks, so its centre is a mean and needn't be a level. Weight in a distant band can pull a mark far out, and the centre too.", "The shares of the highest filled and the lowest empty state are means over any states that are degenerate with them. Those within 0.3 eV can differ, since a flatter band nearby can outweigh that state.", "These states are calculated without spin–orbit coupling, which would split Rb 4p.", "The remaining notes are on the crystal's structure and ground state.", "r²SCAN+rVV10 puts Cu's and Ag's filled d levels too high, so such a compound's gap is typically 1 to 2 eV too narrow, and can close."], "caution": "Some of these results are doubtful; see the notes after them.", "values": {"filled_shells": {"Rb 4p": {"electrons_per_atom": 6.0, "centre_eV": -10.8, "lower_mark_eV": -10.9, "upper_mark_eV": -10.7}, "Ag 4d": {"electrons_per_atom": 10.0, "centre_eV": -2.71, "lower_mark_eV": -2.8, "upper_mark_eV": -2.6}, "Cl 3p": {"electrons_per_atom": 5.8, "centre_eV": -2.9, "lower_mark_eV": -3.2, "upper_mark_eV": -2.7}}, "shares_within_0.3_eV_of_the_valence_band_top_percent": {"Cl 3p": 4, "the rest": 96}, "shares_within_0.3_eV_of_the_conduction_band_bottom_percent": {"Cl 3p": 3, "the rest": 97}, "shares_of_the_highest_filled_state_percent": {"Cl 3p": 5, "the rest": 95}, "shares_of_the_lowest_empty_state_percent": {"Cl 3p": 3, "the rest": 97}}, "structure": {"cell": {"a": 8.132, "b": 14.079, "c": 8.125, "beta": 109.52}, "sites": [["Rb", "4i", 0.2607, 0, 0.7433], ["Rb", "8j", 0.2409, 0.3266, 0.7435], ["Ag", "2a", 0, 0, 0], ["Cl", "2d", 0, 0.5, 0.5], ["Cl", "4g", 0, 0.3329, 0], ["Cl", "4h", 0, 0.1631, 0.5]], "relaxed_in": "r²SCAN+rVV10", "starting_structure": "a calculated one from the Alexandria database"}, "ground_state": {"method": "r²SCAN+rVV10", "program": "our DFT code", "energy_above_hull_meV_per_atom": 65, "magnetic_order": "none"}, "notes_on_the_results": {"notes": ["The highest energy at which Rb 4p holds most of the states is −10.67 eV, and the next band begins 7.30 eV above that.", "The rest of the states lies in shells that aren't named, such as most elements' outer s, or in no orbital, as between the atoms. At the valence-band top and conduction-band bottom it is so large that the named shells are a poor description. Most metals' empty p shells aren't projected on, so their neighbours' counts and shares take in part of that weight."]}, "run_times": {"this_property": ["Our DFT code, r²SCAN+rVV10 single point with density of states (12 atoms, 4×4×4 k-mesh, 648-point k-mesh for the density of states): 63 s on 16 vCPUs (Intel Xeon)."]}}